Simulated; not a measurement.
{"formula": "BaCo3O6", "space_group": "C2/m", "property": "electronic permittivity and Born charges", "method": {"name": "HSE06 perturbation theory, with the ions held, on the structure from r²SCAN+U (U = 2.3 eV on Co), in its magnetic order", "program": "dft", "known_error": "In our tests of HSE06 on 15 magnetic insulators, beside four in which it gave no value or didn't finish, the electronic permittivity was typically 6% from the measured one, and no crystal's mean error was much over 10%, except in two compounds of Eu, whose values were 20 and 51% too high."}, "notes": ["The indices and the reflectance, at normal incidence, hold well below the gap and above the vibrations, and the polarisability is by Clausius and Mossotti's relation. A single permittivity is a mean over directions, and the single index and the reflectance follow from the mean electronic permittivity. The principal indices are listed lowest first, and the birefringence is their spread.", "Tensors have x along a and y in the plane of a and b, and a Born tensor is that of the atom at its site's listed position, with a row for each direction of the field. An element's sites are numbered in the structure's order.", "The structure's stability wasn't tested in HSE06.", "The remaining notes are on the crystal's structure and ground state.", "In our tests on oxides, the gap in r²SCAN with a U missed measured ones by 0.5 eV on average, and was about as often too wide as too narrow.", "r²SCAN+U can choose the wrong magnetic order, or give one to a crystal that really has none."], "caution": "Some of these results are doubtful; see the notes after them.", "structure": {"cell": {"a": 4.897, "b": 8.451, "c": 6.326, "beta": 103.55}, "sites": [["Ba", "2a", 0, 0, 0], ["Co", "2d", 0, 0.5, 0.5], ["Co", "4h", 0, 0.1674, 0.5], ["O", "4i", 0.2199, 0, 0.6576], ["O", "8j", 0.2128, 0.3347, 0.6595]], "relaxed_in": "r²SCAN+U (U = 2.3 eV on Co)", "starting_structure": "a guess, made by putting other elements into another crystal's structure, and relaxing or resizing it with learned potentials"}, "values": {"electronic_permittivity": 5.03, "refractive_index": 2.24, "principal_refractive_indices": [1.838, 2.398, 2.445], "birefringence": 0.607, "reflectance_below_the_gap": 0.147, "electronic_polarisability_Å3_per_formula_unit": 17.4, "electronic_permittivity_tensor": [[5.98, 0, -0.05], [0, 5.75, 0], [-0.05, 0, 3.38]], "born_charges_e": [{"site": "Ba", "mean": 2.99, "tensor": [[2.3, 0, 0], [0, 1.95, 0], [0.01, 0, 4.7]]}, {"site": "Co1", "mean": 3.29, "tensor": [[4.58, 0, 0.03], [0, 3.94, 0], [-0.05, 0, 1.33]]}, {"site": "Co2", "mean": 2.44, "tensor": [[3.24, 0, -0.06], [0, 3.38, 0], [0.01, 0, 0.71]]}, {"site": "O1", "mean": -1.91, "tensor": [[-2.6, 0, 0.57], [0, -1.87, 0], [0.44, 0, -1.27]]}, {"site": "O2", "mean": -1.83, "tensor": [[-2.04, 0.12, -0.26], [0.12, -2.23, -0.01], [-0.21, -0.12, -1.23]]}]}, "ground_state": {"method": "r²SCAN+U", "program": "dft", "energy_above_hull_meV_per_atom": 0, "magnetic_order": "antiferromagnetic"}, "notes_on_the_results": {"notes": ["Those differ slightly, which adds to the error of any difference between the runs, and can by itself fail a check.", "The field's first k-mesh was too coarse, so HSE06's response is from a finer one."]}, "run_times": {"this_property": ["HSE06 single point (20 atoms, 20 k-points, spin-polarised): 10 min on 16 vCPUs (Intel Xeon).", "HSE06 DFPT permittivity and Born charges with their ground state (20 atoms, 20 k-points, spin-polarised): 36 min on 32 vCPUs (Intel Xeon).", "PBEsol+U single point, 4 runs (20 atoms, spin-polarised): from 8 s (24 k-points, light settings) to 15 s (40 k-points) on 4 vCPUs, summing to 49 s.", "PBEsol+U single point (20 atoms, 144 k-points, spin-polarised): 23 s on 16 vCPUs (Intel Xeon).", "PBEsol+U search for the lowest filling of the orbitals, 2 runs (20 atoms, 12 k-points, spin-polarised, light settings): 18 to 79 s each on 4 vCPUs.", "PBEsol+U single point with band energies, 3 runs (20 atoms, 144 k-points, spin-polarised): from 13 s (bands at 31 k-points) to 3.0 min (bands at 175 k-points) on 16 vCPUs, summing to 3.7 min.", "HSE06 DFPT permittivity and Born charges with their ground state (20 atoms, 72 k-points, further k-points of its own for the field's response, spin-polarised): 14 min on 32 vCPUs (Intel Xeon).", "Together these used 30 vCPU-hours."]}}